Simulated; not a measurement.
{"formula": "RbMgMoF6", "space_group": "Imma", "property": "effective masses", "method": {"name": "r²SCAN+U without spin–orbit coupling or phonons, as the bare bands' conductivity masses, averaged over each edge's carriers at 300 K", "program": "The DFT code and BoltzTraP2 26.3.1"}, "notes": ["A carrier's mass is the harmonic mean over directions.", "The distance to the next band is the least at one k-point, among the states within 0.1 eV of the edge.", "A density-of-states mass is that of one band with both spins which would hold as many carriers.", "The moments are held in their order, which a real crystal may have lost at 300 K. Another order, even of nearly the same energy, can halve or double a heavy mass.", "These masses can depend strongly on the U, and with the same U two codes differed by a quarter in one of our tests. Real carriers in such a crystal may hop as small polarons, which are left out.", "Coordinates of k are in the reciprocal axes of the conventional cell.", "The remaining notes are on the crystal's structure and ground state.", "The gap in r²SCAN+U may be too narrow, but a U on Mo or W can also open a gap in a crystal that is really a metal.", "r²SCAN+U can choose the wrong magnetic order, or give one to a crystal that really has none."], "caution": "Some of these results are doubtful; see the notes after them.", "values": {"electron_mass_mₑ": 1.0, "electron_masses_by_direction_mₑ": {"along b": 0.55, "along c": 1.9, "along a": 2.0}, "electron_density_of_states_mass_mₑ": 0.71, "effective_density_of_conduction_states_at_300_K_per_cm3": 1.5e+19, "conduction_bottom_at": "Γ", "distance_to_the_next_conduction_band_of_its_spin_eV": 0.47, "distance_to_the_conduction_bottom_of_the_other_spin_eV": 0.08, "hole_mass_mₑ": 4.2, "hole_masses_by_direction_mₑ": {"along b": 1.5, "along c": 37, "along a": 43}, "hole_density_of_states_mass_mₑ": 4.5, "effective_density_of_valence_states_at_300_K_per_cm3": 2.4e+20, "valence_top_at": "zone-boundary point k = (0, 0, 1)", "distance_to_the_next_valence_band_of_its_spin_eV": 0.15, "distance_to_the_valence_top_of_the_other_spin_eV": 2.66}, "structure": {"cell": {"a": 7.36, "b": 7.525, "c": 10.538}, "sites": [["Rb", "4e", 0, 0.25, 0.5719], ["Mg", "4c", 0.25, 0.25, 0.25], ["Mo", "4a", 0, 0, 0], ["F", "4e", 0, 0.25, 0.2982], ["F", "4e", 0, 0.25, 0.9146], ["F", "16j", 0.2121, 0.0627, 0.1181]], "relaxed_in": "r²SCAN+U (U = 2.7 eV on Mo)", "starting_structure": "a calculated one from the Alexandria database"}, "ground_state": {"method": "r²SCAN+U", "program": "dft", "energy_above_hull_meV_per_atom": 0, "magnetic_order": "ferromagnetic", "kind_of_order_is_decided_in_this_method": false}, "notes_on_the_results": {"notes": ["The remaining notes are on the crystal's structure and ground state.", "The magnetic order is undecided, since the lowest states are too close to rank with confidence.", "The gap depends on the order: in r²SCAN+U and on the same k-points, another state, with opposed spins and no net moment, has a gap that is 0.05 eV wider."], "on_the_method": {"known_error": "We have no test on magnets or on bands as narrow as its holes', whose masses depend strongly on the functional and the U, and whose real carriers often hop as small polarons."}}, "run_times": {"this_property": ["r²SCAN+U single point with band energies, 5 runs (18 atoms, 128 k-points, spin-polarised): from 24 s (bands at 38 k-points) to 57 s (bands at 250 k-points) on 16 vCPUs (Intel Xeon), summing to 3.6 min.", "BoltzTraP2, band interpolation and Boltzmann transport (18 atoms, 6 bands, 490 irreducible k-points): 5 s on 4 vCPUs (AMD EPYC).", "Together these used 58 vCPU-minutes."]}}